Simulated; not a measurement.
{"subject": "A step of wet etching: the Si–O bond of Si(OH)F₂–OSiH₃, attacked in water by water, with 6 further water molecules", "context": "The cluster is a free molecule that stands for one site of SiO₂, with no lattice to hold it. The etchant is met in rinses and every aqueous bath. Clusters and etchants are crossed systematically, so this needn't be a workable etch, and one step's rate isn't a film's etch rate.", "cluster_smiles": "O[Si:1](F)(F)[O:2][SiH3]", "etchant_smiles": "[OH2:3]", "numbered_atoms": "1 is the centre, 2 leaves it, and 3 or an atom like it attacks. Protons on N, O, S and halogens are free to move, so the names are of the starting forms.", "total_charge": 0, "method": {"search": "A learned potential (OrbMol-v2), with a correction for the solvent that we fitted to DFT, searched at random for the complexes, intermediates and saddles, with protons passing directly or by way of the other molecules. It kept only paths on which the named etchant breaks the named bond, though a water may bind the centre too, and which leave the cluster's other bonds whole. So an attack by another of the molecules, on another bond or on a capping group may be faster. Most of that search ran on a quicker network that we taught to copy the potential, which then refined the lowest. All structures are closed shells, so no path by way of radicals, or of the solid's own electrons and holes, was searched.", "structures_and_vibrations": "B3LYP-D4 in PySCF, in a C-PCM continuum of water with SMD's radii (but at least 2 Å for metals), then converged the lowest candidates, followed each saddle downhill to both its ends by relaxations in short steps, and gave the vibrations, by differences of its forces. Its basis is def2-SVP on H to F, and def2-TZVP on heavier atoms without the main groups' f functions, with diffuse functions on N, chalcogens and halogens. Every structure, vibration and energy here is from DFT or beyond. ", "energies": "Final energies are single points by PySCF, in the def2-TZVPD basis with density fitting, in SMD's continuum of water at 25 °C, with SMD18's radii for Br and I and at least 2 Å for each metal. Elements past Kr have def2's scalar-relativistic core potentials, and there is no other relativity, no spin–orbit coupling and no counterpoise correction. The second continuum is C-PCM, with 1.2 times the van der Waals radii (1.32 Å for H, and at least 2.4 Å for metals) and no surface tensions. The values in a vacuum are on the same structures. There most ions with two or more negative charges don't bind their last electrons, which only the basis holds in. CCSD(T) is a composite estimate of its basis limit in a vacuum, with ωB97M-V's solvation energy added: Hartree–Fock in quadruple zeta, MP2's correlation extrapolated from triple and quadruple zeta (both by PySCF), and Psi4's DLPNO-CCSD(T) less its local MP2 in triple zeta, with its normal cut-offs, but for a tight one on pairs and looser ones on triples. The bases are jun-cc-pV(n+d)Z for H, B to F and Al to Cl, cc-pwCVnZ for the d block, and aug-cc-pwCVnZ less its highest diffuse shell for the heavier p block, with core potentials from Cu on. The d block's outer cores and the heavier p block's d shells are correlated, and other cores are frozen. On 14 small reactions of ours, the local approximation was 0.014 eV (0.6% of their mean size) from canonical CCSD(T) on average, and at most 0.04 eV (3%), and bound every complex a little too weakly.", "charges_and_bond_orders": "Charges, Wiberg's bond orders (both in intrinsic atomic orbitals) and frontier levels are ωB97M-V's in SMD. Atoms are numbered by their lines in that point's own structure, and angles are in degrees.", "free_energies": "A free energy adds to each method's energy the zero-point and thermal terms of a rigid rotor and harmonic oscillator, with Grimme's free-rotor entropy for soft modes, at 1 mol/L. Each state is the lowest arrangement that was found for it, with no symmetry number or entropy of conformers, so values are for one bond. Changes of conformer and of hydrogen bonds, the moves of protons away from an intermediate's centre or within the reactants' and products' complexes, and a metal's uptake of water are all taken to be fast.", "barriers_and_rates": "The barrier is the largest rise in free energy along the path, from the separate reactants, their complex, or any intermediate that is reached before that rise's top. B3LYP-D4, with estimated thermal terms, judges which minima off the path are so reached. But where such a minimum seemed deep enough to raise the barrier, and its way in lay within about 30 kJ/mol of that top, ωB97M-V at 25 °C settles it for all methods. Every method's barrier is along the path that is lowest by ωB97M-V, which needn't be its own lowest. Rates are Eyring's, with no tunnelling or recrossing. The continuum is that of pure water at 25 °C at every temperature, which is a rough stand-in for a hot or concentrated bath, and its own entropy is counted in the energy. Bringing molecules together costs a gas's entropy here, so a barrier from the separate reactants probably grows too fast with temperature, by roughly 15 kJ/mol in 100 K, and these rates give no reliable activation energy."}, "known_errors": "These calculations missed their check against measurements, in every method. On 31 measured rates of molecules in water, ωB97M-V's barriers are 13 kJ/mol (17%) off on average, which is over a hundredfold in rate. It orders 49 of 53 clearly different pairs of molecules' rates rightly, but its differences are about as far off as the measured ones are large. Against 19 etch rates of Si, Ge and their compounds, each taken as one site's barrier, it's 27 kJ/mol (30%) off, and orders only 16 of 21 clear pairs rightly, so it doesn't predict selectivities. Its 22 activation energies are 30 kJ/mol (51%) too low on average. No molecule tested an oxidation, fluoride's attack on Si, or any bond of Si or Ge but Si–O, and nothing tested HfO₂, ZrO₂, a low-k film or any III–V compound but AlN. For Si–O bonds, ωB97M-V's barriers are 13 kJ/mol (19%) too high on average for four methylsiloxanes with H₃O⁺ and OH⁻, but 30 (30%) too low against six etch rates of silica. In our own tests, three new searches in place of the one, with an earlier and less thorough way of following them up, moved 102 barriers by 4 kJ/mol (6%) on average, 13 of them by over 10, and by at most 26. Converging and vibrating the structures again in a triple-zeta basis on every atom moved 21 smaller cases' barriers by 1.2 kJ/mol (1.4%) on average, and by at most 4. The forces leave out the grid's response. Adding it, on a finer grid, moved 34 structures' free energies by 0.3 kJ/mol on average (0.4% of a typical barrier), and by at most 3.", "separate_reactants": {"about": "The zero of every level is the cluster alone at 1 mol/L, and the etchant together with its waters at 7.9 mol/L, which is pure water's 55.3 shared among such clusters, each in the continuum.", "cluster": {"centre": "Si2", "centre's_charge": 2.09, "centre's_neighbours": [{"atoms": "Si2–O5", "group": "O(Si), which leaves", "length_ang": 1.585, "bond_order": 0.78, "charge": -1.02, "hydrogen_bonds_accepted": 0}, {"atoms": "Si2–O1", "group": "OH", "length_ang": 1.609, "bond_order": 0.79, "charge": -0.91, "hydrogen_bonds_accepted": 0, "angle_from_the_leaving_atom": 111}, {"atoms": "Si2–F3", "group": "F", "length_ang": 1.598, "bond_order": 0.64, "charge": -0.58, "hydrogen_bonds_accepted": 0, "angle_from_the_leaving_atom": 110}, {"atoms": "Si2–F4", "group": "F", "length_ang": 1.598, "bond_order": 0.64, "charge": -0.58, "hydrogen_bonds_accepted": 0, "angle_from_the_leaving_atom": 110}], "highest_filled_eV": -11.554, "lowest_empty_eV": 0.622, "imaginary_modes_counted_as_real_per_cm": ["61i"]}, "etchant_with_its_waters": {"molecules": "7 H₂O", "highest_filled_eV": -11.264}}, "mechanism": "associative: the centre takes a new group, and the bond breaks afterwards", "lowest_path_found": [{"point": "the reactants' complex", "molecules": "Si₂H₄O₂F₂ + 7 H₂O", "free_energy_at_25_C_kJ_per_mol": {"ωB97M-V": 17.2, "PBE0-D3(BJ)": 12.4, "r²SCAN-D4": 10.1, "LC-ωPBE-D3(BJ)": 18.5, "ωB97M-V in C-PCM": 20.2}, "energy_without_thermal_terms_by_ωB97M-V_kJ_per_mol": -41.8, "centre": "Si2", "centre's_charge": 2.06, "centre's_neighbours": [{"atoms": "Si2–O5", "group": "O(Si), which leaves", "length_ang": 1.588, "bond_order": 0.78, "charge": -1.02, "hydrogen_bonds_accepted": 0}, {"atoms": "Si2–O1", "group": "OH", "length_ang": 1.6, "bond_order": 0.82, "charge": -0.92, "hydrogen_bonds_accepted": 1, "angle_from_the_leaving_atom": 116}, {"atoms": "Si2–F3", "group": "F", "length_ang": 1.599, "bond_order": 0.64, "charge": -0.58, "hydrogen_bonds_accepted": 0, "angle_from_the_leaving_atom": 110}, {"atoms": "Si2–F4", "group": "F", "length_ang": 1.603, "bond_order": 0.63, "charge": -0.57, "hydrogen_bonds_accepted": 0, "angle_from_the_leaving_atom": 109}]}, {"point": "saddle 1", "what": "Between the two ends of its descents, Si2–O8 forms.", "unstable_mode_per_cm": "157i", "that_mode_mostly_changes": ["Si2–O8"], "free_energy_at_25_C_kJ_per_mol": {"ωB97M-V": 26.7, "PBE0-D3(BJ)": 30.9, "r²SCAN-D4": 24.2, "LC-ωPBE-D3(BJ)": 31.1, "ωB97M-V in C-PCM": 29.7}, "energy_without_thermal_terms_by_ωB97M-V_kJ_per_mol": -34.8, "centre": "Si2", "centre's_charge": 2.0, "centre's_neighbours": [{"atoms": "Si2–O5", "group": "O(Si), which leaves", "length_ang": 1.617, "bond_order": 0.73, "charge": -1.02, "hydrogen_bonds_accepted": 0}, {"atoms": "Si2–O1", "group": "OH", "length_ang": 1.622, "bond_order": 0.78, "charge": -0.89, "hydrogen_bonds_accepted": 1, "angle_from_the_leaving_atom": 121}, {"atoms": "Si2–F3", "group": "F", "length_ang": 1.639, "bond_order": 0.57, "charge": -0.61, "hydrogen_bonds_accepted": 0, "angle_from_the_leaving_atom": 99}, {"atoms": "Si2–F4", "group": "F", "length_ang": 1.612, "bond_order": 0.62, "charge": -0.58, "hydrogen_bonds_accepted": 0, "angle_from_the_leaving_atom": 116}, {"atoms": "Si2–O8", "group": "OH₂", "length_ang": 2.289, "bond_order": 0.22, "charge": -0.75, "hydrogen_bonds_accepted": 0, "angle_from_the_leaving_atom": 83}]}, {"point": "intermediate 1", "what": "an adduct", "molecules": "Si₂H₆O₃F₂ + 6 H₂O", "free_energy_at_25_C_kJ_per_mol": {"ωB97M-V": 19.2, "PBE0-D3(BJ)": 20.3, "r²SCAN-D4": 13.7, "LC-ωPBE-D3(BJ)": 20.0, "ωB97M-V in C-PCM": 23.2}, "energy_without_thermal_terms_by_ωB97M-V_kJ_per_mol": -46.9, "centre": "Si2", "centre's_charge": 1.97, "centre's_neighbours": [{"atoms": "Si2–O5", "group": "O(Si), which leaves", "length_ang": 1.648, "bond_order": 0.69, "charge": -1.03, "hydrogen_bonds_accepted": 0}, {"atoms": "Si2–O1", "group": "OH", "length_ang": 1.651, "bond_order": 0.73, "charge": -0.9, "hydrogen_bonds_accepted": 1, "angle_from_the_leaving_atom": 121}, {"atoms": "Si2–F3", "group": "F", "length_ang": 1.69, "bond_order": 0.52, "charge": -0.63, "hydrogen_bonds_accepted": 0, "angle_from_the_leaving_atom": 93}, {"atoms": "Si2–F4", "group": "F", "length_ang": 1.633, "bond_order": 0.6, "charge": -0.6, "hydrogen_bonds_accepted": 0, "angle_from_the_leaving_atom": 121}, {"atoms": "Si2–O8", "group": "OH₂", "length_ang": 1.883, "bond_order": 0.41, "charge": -0.72, "hydrogen_bonds_accepted": 0, "angle_from_the_leaving_atom": 86}]}, {"point": "saddle 2", "what": "Between the two ends of its descents, H31 moves from O13 to O7.", "unstable_mode_per_cm": "381i", "that_mode_mostly_changes": ["O7–H31", "O13–H31"], "free_energy_at_25_C_kJ_per_mol": {"ωB97M-V": 20.6, "PBE0-D3(BJ)": 16.6, "r²SCAN-D4": 7.9, "LC-ωPBE-D3(BJ)": 18.2, "ωB97M-V in C-PCM": 27.0}, "energy_without_thermal_terms_by_ωB97M-V_kJ_per_mol": -39.0, "centre": "Si2", "centre's_charge": 1.96, "centre's_neighbours": [{"atoms": "Si2–O5", "group": "O(Si), which leaves", "length_ang": 1.654, "bond_order": 0.69, "charge": -1.02, "hydrogen_bonds_accepted": 0}, {"atoms": "Si2–O1", "group": "OH", "length_ang": 1.673, "bond_order": 0.7, "charge": -0.88, "hydrogen_bonds_accepted": 1, "angle_from_the_leaving_atom": 121}, {"atoms": "Si2–F3", "group": "F", "length_ang": 1.716, "bond_order": 0.49, "charge": -0.64, "hydrogen_bonds_accepted": 0, "angle_from_the_leaving_atom": 92}, {"atoms": "Si2–F4", "group": "F", "length_ang": 1.706, "bond_order": 0.48, "charge": -0.62, "hydrogen_bonds_accepted": 1, "angle_from_the_leaving_atom": 91}, {"atoms": "Si2–O13", "group": "OH₂", "length_ang": 1.711, "bond_order": 0.59, "charge": -0.77, "hydrogen_bonds_accepted": 0, "angle_from_the_leaving_atom": 119}], "other_changing_bonds": [{"atoms": "O7–H31", "length_ang": 1.274, "bond_order": 0.36}, {"atoms": "O13–H31", "length_ang": 1.151, "bond_order": 0.47}]}, {"point": "intermediate 2", "what": "an adduct", "molecules": "Si₂H₅O₃F₂⁻ + H₃O⁺ + 5 H₂O", "free_energy_at_25_C_kJ_per_mol": {"ωB97M-V": 15.7, "PBE0-D3(BJ)": 11.3, "r²SCAN-D4": 4.1, "LC-ωPBE-D3(BJ)": 11.5, "ωB97M-V in C-PCM": 25.1}, "energy_without_thermal_terms_by_ωB97M-V_kJ_per_mol": -48.9, "centre": "Si2", "centre's_charge": 1.95, "centre's_neighbours": [{"atoms": "Si2–O5", "group": "O(Si), which leaves", "length_ang": 1.656, "bond_order": 0.69, "charge": -1.02, "hydrogen_bonds_accepted": 0}, {"atoms": "Si2–O1", "group": "OH", "length_ang": 1.68, "bond_order": 0.68, "charge": -0.88, "hydrogen_bonds_accepted": 1, "angle_from_the_leaving_atom": 119}, {"atoms": "Si2–F3", "group": "F", "length_ang": 1.682, "bond_order": 0.51, "charge": -0.65, "hydrogen_bonds_accepted": 0, "angle_from_the_leaving_atom": 93}, {"atoms": "Si2–F4", "group": "F", "length_ang": 1.769, "bond_order": 0.44, "charge": -0.62, "hydrogen_bonds_accepted": 1, "angle_from_the_leaving_atom": 91}, {"atoms": "Si2–O9", "group": "OH", "length_ang": 1.688, "bond_order": 0.66, "charge": -0.85, "hydrogen_bonds_accepted": 1, "angle_from_the_leaving_atom": 119}]}, {"point": "saddle 3", "what": "Between the two ends of its descents, Si2–O5 breaks and H29 moves from O8 to O5.", "unstable_mode_per_cm": "149i", "that_mode_mostly_changes": ["Si2–O5"], "free_energy_at_25_C_kJ_per_mol": {"ωB97M-V": 33.0, "PBE0-D3(BJ)": 31.6, "r²SCAN-D4": 27.2, "LC-ωPBE-D3(BJ)": 32.8, "ωB97M-V in C-PCM": 36.0}, "energy_without_thermal_terms_by_ωB97M-V_kJ_per_mol": -24.2, "centre": "Si2", "centre's_charge": 2.0, "centre's_neighbours": [{"atoms": "Si2–O5", "group": "OH(Si), which leaves", "length_ang": 2.203, "bond_order": 0.24, "charge": -0.88, "hydrogen_bonds_accepted": 0}, {"atoms": "Si2–O1", "group": "OH", "length_ang": 1.625, "bond_order": 0.76, "charge": -0.9, "hydrogen_bonds_accepted": 1, "angle_from_the_leaving_atom": 86}, {"atoms": "Si2–F3", "group": "F", "length_ang": 1.619, "bond_order": 0.6, "charge": -0.58, "hydrogen_bonds_accepted": 0, "angle_from_the_leaving_atom": 80}, {"atoms": "Si2–F4", "group": "F", "length_ang": 1.64, "bond_order": 0.57, "charge": -0.62, "hydrogen_bonds_accepted": 0, "angle_from_the_leaving_atom": 176}, {"atoms": "Si2–O11", "group": "OH", "length_ang": 1.635, "bond_order": 0.76, "charge": -0.9, "hydrogen_bonds_accepted": 0, "angle_from_the_leaving_atom": 84}], "other_changing_bonds": [{"atoms": "O5–H29", "length_ang": 1.033, "bond_order": 0.63}, {"atoms": "O8–H29", "length_ang": 1.511, "bond_order": 0.2}]}, {"point": "the products' complex", "molecules": "SiH₂O₂F₂ + SiH₄O + 6 H₂O", "free_energy_at_25_C_kJ_per_mol": {"ωB97M-V": 18.5, "PBE0-D3(BJ)": 8.6, "r²SCAN-D4": 7.7, "LC-ωPBE-D3(BJ)": 17.4, "ωB97M-V in C-PCM": 18.8}, "energy_without_thermal_terms_by_ωB97M-V_kJ_per_mol": -39.2, "centre": "Si2", "centre's_charge": 2.05, "centre's_neighbours": [{"atoms": "Si2–O5", "group": "OH(Si), which leaves", "length_ang": 4.283, "bond_order": 0, "charge": -0.91, "hydrogen_bonds_accepted": 1}, {"atoms": "Si2–O1", "group": "OH", "length_ang": 1.6, "bond_order": 0.82, "charge": -0.93, "hydrogen_bonds_accepted": 0}, {"atoms": "Si2–F3", "group": "F", "length_ang": 1.604, "bond_order": 0.63, "charge": -0.58, "hydrogen_bonds_accepted": 0}, {"atoms": "Si2–F4", "group": "F", "length_ang": 1.605, "bond_order": 0.63, "charge": -0.59, "hydrogen_bonds_accepted": 0}, {"atoms": "Si2–O11", "group": "OH", "length_ang": 1.603, "bond_order": 0.81, "charge": -0.93, "hydrogen_bonds_accepted": 1}]}], "barrier": {"at_25_C_kJ_per_mol": {"ωB97M-V": 33.0, "PBE0-D3(BJ)": 31.6, "r²SCAN-D4": 27.2, "LC-ωPBE-D3(BJ)": 32.8, "ωB97M-V in C-PCM": 36.0}, "range_over_the_methods_kJ_per_mol": 8.8, "that_range_as_percent_of_ωB97M-V's_barrier": 27, "by_ωB97M-V_it_runs": "from the separate reactants to saddle 3", "its_parts_by_ωB97M-V_kJ_per_mol": {"energy_in_a_vacuum": -13.4, "the_continuum": -10.8, "zero_point_energy": 6.2, "thermal_enthalpy": -2.6, "minus_T_times_entropy": 53.6}, "the_same_rise_by_the_structures'_B3LYP-D4_kJ_per_mol": 31.3}, "rates": [{"celsius": 25, "barrier_by_ωB97M-V_kJ_per_mol": 33.0, "log10_of_the_rate_per_second_in_pure_water": {"ωB97M-V": 7.0, "PBE0-D3(BJ)": 7.3, "r²SCAN-D4": 8.0, "LC-ωPBE-D3(BJ)": 7.0, "ωB97M-V in C-PCM": 6.5}}, {"celsius": 80, "barrier_by_ωB97M-V_kJ_per_mol": 43.2, "log10_of_the_rate_per_second_in_pure_water": {"ωB97M-V": 6.5, "PBE0-D3(BJ)": 6.7, "r²SCAN-D4": 7.3, "LC-ωPBE-D3(BJ)": 6.5, "ωB97M-V in C-PCM": 6.0}}, {"celsius": 160, "barrier_by_ωB97M-V_kJ_per_mol": 58.0, "log10_of_the_rate_per_second_in_pure_water": {"ωB97M-V": 6.0, "PBE0-D3(BJ)": 6.1, "r²SCAN-D4": 6.7, "LC-ωPBE-D3(BJ)": 6.0, "ωB97M-V in C-PCM": 5.6}}], "another_path": {"mechanism": "associative: the centre takes a new group, and the bond breaks afterwards", "points": ["the reactants' complex", "saddle 1", "intermediate 1", "saddle 2", "intermediate 2", {"point": "saddle 4", "what": "Between the two ends of its descents, H29 moves from O8 to O5.", "unstable_mode_per_cm": "348i", "that_mode_mostly_changes": ["O8–H29", "O5–H29"], "free_energy_at_25_C_kJ_per_mol": {"ωB97M-V": 37.0, "PBE0-D3(BJ)": 34.9, "r²SCAN-D4": 26.7, "LC-ωPBE-D3(BJ)": 35.5, "ωB97M-V in C-PCM": 44.9}, "energy_without_thermal_terms_by_ωB97M-V_kJ_per_mol": -22.4, "centre": "Si2", "centre's_charge": 1.96, "centre's_neighbours": [{"atoms": "Si2–O5", "group": "OH(Si), which leaves", "length_ang": 1.904, "bond_order": 0.4, "charge": -0.9, "hydrogen_bonds_accepted": 0}, {"atoms": "Si2–O1", "group": "OH", "length_ang": 1.642, "bond_order": 0.76, "charge": -0.93, "hydrogen_bonds_accepted": 0, "angle_from_the_leaving_atom": 91}, {"atoms": "Si2–F3", "group": "F", "length_ang": 1.645, "bond_order": 0.57, "charge": -0.59, "hydrogen_bonds_accepted": 0, "angle_from_the_leaving_atom": 85}, {"atoms": "Si2–F4", "group": "F", "length_ang": 1.68, "bond_order": 0.53, "charge": -0.64, "hydrogen_bonds_accepted": 0, "angle_from_the_leaving_atom": 175}, {"atoms": "Si2–O11", "group": "OH", "length_ang": 1.657, "bond_order": 0.71, "charge": -0.9, "hydrogen_bonds_accepted": 1, "angle_from_the_leaving_atom": 90}], "other_changing_bonds": [{"atoms": "O5–H29", "length_ang": 1.149, "bond_order": 0.47}, {"atoms": "O8–H29", "length_ang": 1.275, "bond_order": 0.36}]}, {"point": "intermediate 3", "what": "an adduct", "molecules": "Si₂H₆O₃F₂ + 6 H₂O", "free_energy_at_25_C_kJ_per_mol": {"ωB97M-V": 35.6, "PBE0-D3(BJ)": 33.6, "r²SCAN-D4": 27.2, "LC-ωPBE-D3(BJ)": 34.7, "ωB97M-V in C-PCM": 40.5}, "energy_without_thermal_terms_by_ωB97M-V_kJ_per_mol": -27.2, "centre": "Si2", "centre's_charge": 1.97, "centre's_neighbours": [{"atoms": "Si2–O5", "group": "OH(Si), which leaves", "length_ang": 1.962, "bond_order": 0.36, "charge": -0.87, "hydrogen_bonds_accepted": 0}, {"atoms": "Si2–O1", "group": "OH", "length_ang": 1.64, "bond_order": 0.75, "charge": -0.9, "hydrogen_bonds_accepted": 1, "angle_from_the_leaving_atom": 89}, {"atoms": "Si2–F3", "group": "F", "length_ang": 1.663, "bond_order": 0.55, "charge": -0.63, "hydrogen_bonds_accepted": 0, "angle_from_the_leaving_atom": 177}, {"atoms": "Si2–F4", "group": "F", "length_ang": 1.632, "bond_order": 0.59, "charge": -0.58, "hydrogen_bonds_accepted": 0, "angle_from_the_leaving_atom": 84}, {"atoms": "Si2–O12", "group": "OH", "length_ang": 1.655, "bond_order": 0.72, "charge": -0.9, "hydrogen_bonds_accepted": 1, "angle_from_the_leaving_atom": 88}]}, {"point": "saddle 5", "what": "Between the two ends of its descents, Si2–O5 breaks.", "unstable_mode_per_cm": "147i", "that_mode_mostly_changes": ["Si2–O5"], "free_energy_at_25_C_kJ_per_mol": {"ωB97M-V": 36.1, "PBE0-D3(BJ)": 36.1, "r²SCAN-D4": 30.0, "LC-ωPBE-D3(BJ)": 38.2, "ωB97M-V in C-PCM": 38.7}, "energy_without_thermal_terms_by_ωB97M-V_kJ_per_mol": -26.1, "centre": "Si2", "centre's_charge": 2.0, "centre's_neighbours": [{"atoms": "Si2–O5", "group": "OH(Si), which leaves", "length_ang": 2.197, "bond_order": 0.24, "charge": -0.88, "hydrogen_bonds_accepted": 0}, {"atoms": "Si2–O1", "group": "OH", "length_ang": 1.622, "bond_order": 0.78, "charge": -0.9, "hydrogen_bonds_accepted": 1, "angle_from_the_leaving_atom": 86}, {"atoms": "Si2–F3", "group": "F", "length_ang": 1.639, "bond_order": 0.57, "charge": -0.62, "hydrogen_bonds_accepted": 0, "angle_from_the_leaving_atom": 177}, {"atoms": "Si2–F4", "group": "F", "length_ang": 1.617, "bond_order": 0.61, "charge": -0.58, "hydrogen_bonds_accepted": 0, "angle_from_the_leaving_atom": 81}, {"atoms": "Si2–O12", "group": "OH", "length_ang": 1.641, "bond_order": 0.74, "charge": -0.89, "hydrogen_bonds_accepted": 1, "angle_from_the_leaving_atom": 84}]}, "the products' complex"], "barrier_at_25_C_kJ_per_mol": {"ωB97M-V": 37.0, "PBE0-D3(BJ)": 36.1, "r²SCAN-D4": 30.0, "LC-ωPBE-D3(BJ)": 38.2, "ωB97M-V in C-PCM": 44.9}}, "net_reaction": {"about": "That bond's reaction with the neutral reagent, between separate molecules in the continuum with no explicit water, each at 1 mol/L but for water, which is pure. Against eight measured equilibria, ωB97M-V's net reactions are 28 kJ/mol (109%) too favourable for the four in which HF replaces a borate's OH, and 6 (47%) off on average for the rest.", "smiles": "O + O[Si](F)(F)O[SiH3] >> O[SiH3] + O[Si](O)(F)F", "free_energy_at_25_C_kJ_per_mol": {"ωB97M-V": 1.2, "PBE0-D3(BJ)": 1.5, "r²SCAN-D4": 0.1, "LC-ωPBE-D3(BJ)": 3.1, "CCSD(T)": 3.9, "ωB97M-V in C-PCM": 1.9}, "energy_without_thermal_terms_by_ωB97M-V_kJ_per_mol": 16.8}, "starts_in_the_search": 9894, "series": ["Si–OSiH₃, with OH or F on the centre, in which what changes is the number of F groups on the centre", "Si(OH)F₂–OSiH₃ with each etchant"], "structures_ang": {"the separate cluster": ["O -1.799 0.250 1.042", "Si -0.204 0.268 1.256", "F 0.288 1.692 1.790", "F 0.234 -0.749 2.408", "O 0.548 -0.094 -0.092", "Si 0.784 -0.392 -1.704", "H -2.414 0.453 1.764", "H -0.520 -0.711 -2.328", "H 1.712 -1.537 -1.819", "H 1.371 0.819 -2.318"], "the reactants' complex": ["O 0.727 1.764 -0.858", "Si -0.046 2.705 0.179", "F 0.302 4.234 -0.136", "F -1.622 2.625 -0.101", "O 0.215 2.399 1.715", "Si 0.852 1.968 3.176", "O 1.428 -1.842 -2.148", "O -2.345 -0.061 1.116", "O -2.319 -1.353 -1.318", "O -0.417 -3.071 -0.419", "O 2.101 -0.268 -0.063", "O 0.102 -1.269 1.667", "O -0.433 0.024 -2.829", "H 1.317 1.003 -0.532", "H 2.048 1.126 2.955", "H -0.179 1.227 3.932", "H 1.225 3.206 3.896", "H 0.794 -1.186 -2.542", "H 1.994 -2.151 -2.871", "H -2.449 -0.468 0.223", "H -2.447 0.890 0.968", "H -1.710 -2.086 -1.033", "H -3.103 -1.782 -1.695", "H -0.222 -2.538 0.388", "H 0.287 -2.806 -1.050", "H 3.044 -0.141 0.127", "H 2.040 -0.899 -0.827", "H -0.701 -0.724 1.500", "H 0.821 -0.846 1.155", "H -1.182 -0.404 -2.355", "H -0.124 0.725 -2.221"], "saddle 1": ["O 0.653 1.197 -0.723", "Si 2.074 0.594 -0.227", "F 2.906 0.897 -1.607", "F 2.976 1.518 0.737", "O 2.327 -1.000 -0.129", "Si 2.623 -2.309 0.831", "O -0.815 -0.053 -2.684", "O 1.056 0.255 1.795", "O -1.683 1.412 0.547", "O -1.228 -1.184 1.289", "O -0.181 2.607 2.542", "O -3.075 1.307 -1.832", "O -0.814 -2.343 -1.129", "H -0.161 1.277 -0.147", "H 1.367 -2.817 1.423", "H 3.573 -1.942 1.908", "H 3.222 -3.353 -0.031", "H -2.328 0.852 -2.286", "H -0.449 -0.053 -3.582", "H -0.173 0.446 -2.127", "H 0.717 1.106 2.165", "H -2.268 1.460 -0.248", "H -1.740 0.482 0.867", "H -1.645 -1.798 1.911", "H 0.252 -0.313 1.700", "H -0.824 2.407 1.828", "H 0.284 3.404 2.246", "H -3.173 2.154 -2.292", "H -0.839 -1.588 -1.764", "H -1.520 -2.941 -1.418", "H -1.116 -1.680 0.434"], "intermediate 1": ["O 0.829 1.469 -0.424", "Si 1.747 0.643 0.671", "F 3.159 0.916 -0.217", "F 2.351 1.481 1.936", "O 1.899 -0.995 0.580", "Si 2.921 -2.045 -0.181", "O -0.262 -0.123 -2.429", "O 0.280 0.308 1.803", "O -1.678 2.491 0.006", "O -1.470 -1.429 0.881", "O -1.149 2.329 2.655", "O -2.706 0.225 -1.032", "O -0.382 -2.622 -1.281", "H -0.066 1.812 -0.184", "H 4.313 -1.859 0.296", "H 2.879 -1.862 -1.651", "H 2.476 -3.414 0.162", "H -1.980 0.096 -1.679", "H 0.038 0.073 -3.329", "H 0.241 0.480 -1.834", "H -0.231 1.089 2.186", "H -1.890 3.264 -0.539", "H -2.177 1.723 -0.386", "H -1.843 -2.052 1.522", "H -0.386 -0.371 1.474", "H -1.444 2.564 1.741", "H -0.619 3.083 2.958", "H -2.458 -0.374 -0.296", "H -0.289 -1.780 -1.789", "H -1.037 -3.140 -1.772", "H -1.069 -1.979 0.154"], "saddle 2": ["O 0.962 -1.437 1.336", "Si 0.873 0.227 1.488", "F 2.420 0.421 0.773", "F -0.716 0.064 2.087", "O 1.347 0.984 2.880", "Si 2.752 1.643 3.436", "O -2.019 1.192 -0.680", "O 1.299 1.624 -2.102", "O -2.934 -0.868 0.812", "O -0.643 -2.156 -2.798", "O -1.034 -2.706 -0.167", "O -1.016 0.486 -3.065", "O 0.228 1.174 0.218", "H 1.811 -1.751 0.989", "H 3.185 2.780 2.587", "H 2.482 2.140 4.806", "H 3.835 0.632 3.493", "H -2.523 0.449 -0.262", "H -1.810 0.919 -1.615", "H 2.066 1.081 -2.341", "H 0.536 1.231 -2.592", "H -3.785 -0.953 1.269", "H -2.282 -0.593 1.489", "H 0.266 -2.421 -3.007", "H -0.759 -2.367 -1.833", "H -0.313 -2.308 0.370", "H -1.829 -2.205 0.110", "H -0.884 -0.503 -3.029", "H -1.434 0.675 -3.919", "H 0.789 1.361 -0.604", "H -0.869 1.184 -0.132"], "intermediate 2": ["O -1.685 -0.121 0.981", "Si -0.160 -0.098 1.686", "F -0.203 1.584 1.710", "F -0.095 -1.861 1.550", "O -0.026 -0.200 3.333", "Si 0.082 -1.421 4.433", "O -0.259 -2.907 -0.988", "O 1.889 0.342 -3.064", "O 1.246 -0.019 0.754", "O 1.850 1.789 -0.973", "O -1.964 1.198 -1.368", "O -0.217 3.253 -1.313", "O -0.515 -0.770 -2.752", "H -2.031 -1.010 0.815", "H 1.307 -2.232 4.222", "H -1.107 -2.306 4.379", "H 0.151 -0.790 5.773", "H -0.174 -2.601 -0.061", "H 0.564 -3.386 -1.168", "H 1.892 0.841 -3.895", "H 0.986 -0.092 -3.007", "H 1.617 1.108 -0.248", "H 1.605 -0.875 0.477", "H 1.908 1.244 -1.854", "H 1.038 2.417 -1.074", "H -2.897 1.340 -1.586", "H -1.952 0.767 -0.475", "H -0.407 3.836 -0.562", "H -0.943 2.575 -1.318", "H -1.067 -0.092 -2.301", "H -0.432 -1.512 -2.107"], "saddle 3": ["O 0.448 1.229 -1.293", "Si 2.008 0.774 -1.334", "F 2.494 0.033 -2.688", "F 2.654 2.241 -1.680", "O 1.264 -1.259 -0.925", "Si 1.341 -2.589 -1.926", "O 0.756 0.784 2.749", "O 0.055 -1.444 1.306", "O -2.909 1.599 1.692", "O -1.717 -0.192 -1.771", "O 2.900 0.529 0.015", "O -2.569 -0.897 0.722", "O -0.422 2.525 0.969", "H -0.306 0.587 -1.454", "H 0.628 -2.310 -3.193", "H 0.686 -3.716 -1.221", "H 2.755 -2.922 -2.210", "H 0.400 1.493 2.162", "H -2.777 -0.015 1.134", "H 0.333 -0.666 1.854", "H -0.911 -1.313 1.150", "H -2.949 1.643 2.659", "H -2.036 1.995 1.452", "H -1.635 -0.961 -2.354", "H -2.082 -0.540 -0.921", "H 2.803 -0.332 0.447", "H 1.717 0.910 2.739", "H -3.325 -1.474 0.908", "H 0.755 -1.342 -0.029", "H -0.121 2.156 0.105", "H -0.235 3.476 0.936"], "the products' complex": ["O -1.243 0.751 -1.653", "Si 0.100 1.353 -2.280", "F 0.099 0.908 -3.820", "F 0.053 2.956 -2.336", "O -0.359 -2.566 -0.616", "Si -1.467 -2.675 -1.843", "O -1.869 1.070 0.881", "O -0.813 -1.283 1.679", "O 2.064 1.956 1.052", "O 2.100 -1.348 -0.704", "O 1.495 0.988 -1.578", "O 1.845 -0.658 1.974", "O -0.321 3.101 1.637", "H -1.488 0.874 -0.688", "H -2.735 -2.007 -1.465", "H -1.736 -4.109 -2.122", "H -0.902 -2.060 -3.066", "H -1.350 1.854 1.224", "H 2.271 -1.047 2.752", "H -1.273 -0.428 1.470", "H -1.346 -1.719 2.361", "H 2.032 1.066 1.473", "H 1.952 1.759 0.100", "H 1.266 -1.871 -0.772", "H 2.176 -1.169 0.262", "H 1.726 0.037 -1.272", "H -2.805 1.273 1.032", "H 0.892 -0.916 2.018", "H -0.607 -2.125 0.244", "H 0.583 2.718 1.473", "H -0.341 3.317 2.582"], "saddle 4": ["O -1.427 1.260 -1.707", "Si 0.101 0.781 -2.068", "F 0.391 0.108 -3.541", "F 0.499 2.298 -2.674", "O -0.288 -1.004 -1.532", "Si -0.684 -2.282 -2.542", "O -1.453 0.559 1.975", "O -0.240 -1.545 0.829", "O 2.677 0.998 2.741", "O -3.133 -0.170 -0.113", "O 1.324 0.864 -0.953", "O 2.353 -0.961 0.891", "O 0.625 2.218 1.351", "H -2.024 0.647 -1.217", "H 0.506 -2.764 -3.278", "H -1.744 -1.869 -3.487", "H -1.186 -3.356 -1.654", "H -0.770 1.257 1.809", "H 3.088 -1.588 0.828", "H 0.734 -1.446 1.008", "H -0.688 -0.819 1.341", "H 2.379 0.749 3.630", "H 1.941 1.536 2.363", "H -3.996 0.270 -0.102", "H -2.682 0.126 0.710", "H 1.633 0.076 -0.457", "H -1.632 0.572 2.927", "H 2.578 -0.322 1.618", "H -0.305 -1.240 -0.407", "H 0.531 3.177 1.245", "H 0.891 1.869 0.467"], "intermediate 3": ["O -1.529 0.078 0.650", "Si -1.655 1.484 -0.185", "F -2.392 2.278 1.077", "F -2.947 1.656 -1.167", "O -0.844 0.600 -1.737", "Si -1.599 0.067 -3.144", "O -0.632 -0.211 3.199", "O 1.775 -2.134 0.187", "O 1.922 -0.494 2.358", "O -0.883 -2.293 -0.395", "O 1.569 0.068 -1.435", "O -0.449 2.614 -0.279", "O 2.191 1.696 0.674", "H -1.271 -0.770 0.194", "H -0.585 -0.732 -3.866", "H -2.011 1.231 -3.957", "H -2.769 -0.765 -2.797", "H -0.785 0.606 3.698", "H 1.017 -0.401 2.760", "H 1.903 -1.639 1.036", "H 2.443 -2.836 0.170", "H 2.531 -0.644 3.096", "H 0.186 0.340 -1.610", "H -1.323 -2.983 0.124", "H 0.076 -2.373 -0.173", "H 1.678 -0.805 -0.986", "H 1.318 2.129 0.682", "H -1.033 -0.050 2.309", "H 0.092 2.591 -1.082", "H 1.879 0.716 -0.747", "H 2.126 0.978 1.347"], "saddle 5": ["O -1.522 0.124 0.642", "Si -1.686 1.570 -0.074", "F -2.380 2.338 1.197", "F -2.930 1.724 -1.096", "O -0.797 0.617 -1.843", "Si -1.601 -0.002 -3.169", "O -0.658 -0.298 3.207", "O 1.789 -2.142 0.204", "O 1.908 -0.486 2.364", "O -0.860 -2.197 -0.424", "O 1.677 0.062 -1.471", "O -0.456 2.639 -0.261", "O 2.188 1.712 0.686", "H -1.257 -0.711 0.155", "H -0.647 -0.860 -3.910", "H -2.056 1.111 -4.033", "H -2.768 -0.796 -2.726", "H -0.835 0.488 3.747", "H 1.001 -0.424 2.768", "H 1.905 -1.639 1.050", "H 2.396 -2.896 0.242", "H 2.522 -0.623 3.102", "H 0.188 0.353 -1.707", "H -1.322 -2.887 0.075", "H 0.094 -2.300 -0.186", "H 1.768 -0.806 -1.016", "H 1.314 2.141 0.666", "H -1.052 -0.098 2.324", "H 0.034 2.586 -1.095", "H 1.938 0.711 -0.769", "H 2.106 0.991 1.353"]}, "run_times": ["search by a learned potential (OrbMol-v2) plus a model of solvation (31 atoms): 1,264 s on 32 vCPUs (AMD EPYC).", "convergence of saddles, with the descents to their ends, by B3LYP-D4 in C-PCM water, in PySCF, 5 runs (31 atoms): 659 to 1,251 s each on 16 vCPUs (AMD EPYC, Intel Xeon).", "relaxation of the lowest candidates by B3LYP-D4 in C-PCM water, in PySCF, 5 runs (31 atoms): 449 to 671 s each on 16 vCPUs (AMD EPYC, Intel Xeon).", "vibrations by B3LYP-D4 in C-PCM water, in PySCF, 10 runs (31 atoms): 578 to 912 s each on 32 vCPUs (AMD EPYC, Intel Xeon).", "search by a learned potential (OrbMol-v2) plus a model of solvation, 4 runs (3 to 10 atoms): 10 to 237 s each on 4 vCPUs (AMD EPYC, Intel Xeon).", "relaxation of the lowest candidates by B3LYP-D4 in C-PCM water, in PySCF, 5 runs (3 to 21 atoms): 17 to 294 s each on 4 vCPUs (AMD EPYC).", "vibrations by B3LYP-D4 in C-PCM water, in PySCF, 4 runs (3 to 10 atoms): 7 to 150 s each on 4 vCPUs (AMD EPYC, Intel Xeon).", "search by a learned potential (OrbMol-v2) plus a model of solvation (21 atoms): 900 s on 16 vCPUs (AMD EPYC).", "vibrations by B3LYP-D4 in C-PCM water, in PySCF (21 atoms): 243 s on 16 vCPUs (AMD EPYC).", "def2-TZVPD single points in PySCF, in four functionals in SMD water, and in ωB97M-V also in C-PCM and a vacuum, 10 runs (31 atoms): 637 to 1,076 s each on 8 vCPUs (AMD EPYC, Intel Xeon).", "def2-TZVPD single points in PySCF, in four functionals in SMD water, and in ωB97M-V also in C-PCM and a vacuum, 5 runs (3 to 21 atoms): 18 to 243 s each on 4 vCPUs (AMD EPYC, Intel Xeon)."]}